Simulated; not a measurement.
{"fragment": "HCO", "formula": "CHO", "covered_by": "N(CH3)2*, 4 in the cell, or 3.6 a nm²", "face": "Mo(321)", "about": "Part of a network of reactions for the thermal atomic layer deposition of Mo on itself. The slab was cut from the crystal at rev-vdW-DF2's lattice (a = 3.149 Å), and is 8.2 Å thick, with its lowest 45% of atoms held. It has narrow (110) terraces, between close-packed steps. In rev-vdW-DF2's tests of this slab with Cl, CO and an adatom, a finer k-mesh than the energies' moved an energy of adsorption by up to 0.02 eV (0.9%), a wider cell (where the site was the same) by 0.010 eV (0.5%), and more held layers by 0.007 eV (0.4%), where the percentages are of those energies' mean size.", "method": "Plane-wave PAW DFT in our DFT code. rev-vdW-DF2 made the structures and vibrations, from starts that learned potentials proposed, and r²SCAN+rVV10, optB88-vdW and RPBE are single points on those structures. optB88-vdW is close kin to rev-vdW-DF2, so their agreement shows little. RPBE has no dispersion, so it binds large fragments too weakly, to the slab and to each other. A star marks what is adsorbed. Energies are electronic, with no zero-point energy unless they say so. PET-MAD ran with D3 dispersion. The slab is Mo66, with its lowest 30 atoms held, in a cell of 1.11 nm² by 25 Å, with a dipole correction. Its k-mesh is 2×2 shifted for structures and 3×3 for energies, which are extrapolated from a Gaussian smearing of 0.2 eV. Each energy had a search for lower electronic states. rev-vdW-DF2's also tested for a magnet, and the other methods have spin only where it found one. In a bond or a structure the slab's atoms are marked (s) and the layer's (l), and z is from the slab's highest atom under the layer alone. Atoms count as bonded within 1.22 times the sum of their covalent radii plus 0.1 Å, and hollows of different stacking aren't told apart. Wavenumbers are with the slab held still, so by the reduced mass the stretch of a bond to one of its atoms is too low, by up to about half where that atom is much the lighter. The layer is held still too, so the stretch of a heavy atom's bond to one of its light atoms can be several times too low. The layer's copies are spectators, and whatever the equation names is added to them. Every structure has that same count, which stay whole on the slab but are arranged anew, and its energy is taken against the layer alone, as its own search arranged it, which needn't be the lowest way. What is added can squeeze the spectators into the rest of a small cell, which can cost more than on a wide face at this coverage. Only a metal atom that is added, bare or in a complex, may bond to spectators, and not if one of its ligands is their like. Any other bond to one counts as another species, and so as another step. Whether such a layer would form, or last at a process's temperature, isn't tested here.", "the_layer_alone_in_rev-vdW-DF2": {"copies_by_their_bonds": {"N to 2 Mo": 4}}, "known_errors": ["Against 9 binding energies of H, O and small molecules on Ru, Rh and Ir, derived from measurements, the mean absolute error was 0.33 eV (29% of the mean size) in rev-vdW-DF2, 0.49 (43%) in r²SCAN+rVV10, 0.33 (29%) in optB88-vdW and 0.29 (25%) in RPBE. In rev-vdW-DF2, all of them were too strong. RPBE's error is mostly that of NH₃ and two alkanes, which it binds too weakly or not at all. In rev-vdW-DF2, 7 differences between them of over 0.2 eV (0.61 on average) were 25% off, and 100% had the right sign. So rev-vdW-DF2 missed our pass mark (0.2 eV and 25%, with differences under 50% off and 85% right in sign). Trends between faces are barely tested. No measured case had a halogen, a precursor or a large ligand, or was on Mo or a compound.", "That check is of clean faces. Among spectators only two values were checked, water's binding among O on Ru and CO's barrier to burning among O on Rh (with 0.44 of a layer, against the measured 0.5), and the mean absolute error was 0.18 eV (20% of the mean size) in rev-vdW-DF2, 0.33 (37%) in r²SCAN+rVV10, 0.18 (21%) in optB88-vdW and 0.27 (30%) in RPBE. These are too few for a pass.", "A lower arrangement may exist. A fragment that is no step's reactant has seldom had such a start.", "Of 161 random states and tops on covered faces, a search twice as long from another seed found one lower by over 0.1 eV for 29 (18%), by 1.12 eV at most, and only a higher one for 25. It found one for 1 of the 2 that had none.", "In 14 random cases with no spin in the narrower cells, VASP's r²SCAN+rVV10 gave the saddles' heights over their two ends within 0.008 eV of this program's on average (1.0% of their mean size), and 0.04 eV at worst."], "search": "The learned potential PET-MAD relaxed 68 starts, and then 32 changes to the lowest. Some were set aside, as it broke up (1 start). Another learned potential relaxed the lowest again. DFT relaxed 4 of the proposed structures.", "reaction": "CH4(g) + H2O(g) → HCO* + 2.5 H2(g)", "its_energy_eV": {"covered": {"rev-vdW-DF2": 0.33, "r²SCAN+rVV10": 0.35, "optB88-vdW": 0.29, "RPBE": 1.29, "range": "1.00 eV, 177% of their mean size (0.06 eV without RPBE)", "signs": "agree"}, "clean": {"rev-vdW-DF2": 0.19, "r²SCAN+rVV10": 0.21, "optB88-vdW": 0.16, "RPBE": 0.89}}, "rise_from_the_clean_face_eV": {"rev-vdW-DF2": 0.14, "r²SCAN+rVV10": 0.14, "optB88-vdW": 0.13, "RPBE": 0.41, "range": "0.28 eV, 137% of their mean size (0.01 eV without RPBE)", "signs": "agree"}, "in_rev-vdW-DF2": {"bonded": "C to 3 Mo; O to 2 Mo", "bonded_on_the_clean_face": "C to 3 Mo; O to 2 Mo", "bonds_to_the_slab_Å": {"C1–Mo(s)": [2.11, 2.34, 2.48], "O3–Mo(s)": [2.09, 2.13]}, "own_bonds_Å": {"C1–H2": 1.11, "C1–O3": 1.43}, "bader_charge_e": -1.19, "bader_charges_e": {"C1": -0.18, "H2": 0.03, "O3": -1.04}, "work_function_eV": {"the_layer_alone": 3.26, "with_it": 3.36}, "wavenumbers_cm-1": "163 296 390 443 495 628 833 1159 2890", "to_the_nearest_spectators_Å": ["O3–H(l) 2.35", "O3–H(l) 2.37", "H2–H(l) 2.97"], "structure_Å": "C1 0.00 0.00 0.78; H2 -0.13 -0.76 1.58; O3 0.57 1.19 1.34; Mo(s) -1.08 0.32 -1.00; Mo(s) 1.02 -1.46 -0.95; Mo(s) 2.03 0.76 -0.09; Mo(s) -0.09 2.62 -0.10; H(l) -0.91 2.01 2.97; H(l) 1.79 0.20 3.12; H(l) -0.93 -3.45 2.53"}, "run_times": ["a search for a fragment's layers with the learned potential PET-MAD (156 atoms): 4,475 s on 16 vCPUs (AMD EPYC).", "anneals by molecular dynamics, and relaxations with a learned potential, and not DFT (102 atoms): 119 s on one shared H100.", "relaxations with a learned potential, and not DFT, 2 runs (102 to 105 atoms): 1 to 2 s each on one shared H100.", "rev-vdW-DF2 relaxation of a slab in our DFT code, 9 runs (102 to 105 atoms): 130 to 427 s each on 16 vCPUs (AMD EPYC, Intel Xeon).", "rev-vdW-DF2 single point on a slab in our DFT code, with a search for lower electronic states, 3 runs (102 to 105 atoms): 28 to 530 s each on 16 vCPUs (AMD EPYC).", "a search for a fragment's poses with the learned potential PET-MAD (69 atoms): 143 s on 16 vCPUs (Intel Xeon).", "a search for a fragment's poses among spectators with the learned potential PET-MAD (105 atoms): 758 s on 16 vCPUs (AMD EPYC).", "r²SCAN+rVV10 single point on a slab in our DFT code, with a search for lower electronic states, 2 runs (102 to 105 atoms): 160 to 228 s each on 16 vCPUs (AMD EPYC).", "optB88-vdW single point on a slab in our DFT code, with a search for lower electronic states, 2 runs (102 to 105 atoms): 74 to 95 s each on 16 vCPUs (AMD EPYC).", "RPBE single point on a slab in our DFT code, with a search for lower electronic states, 2 runs (102 to 105 atoms): 47 to 81 s each on 16 vCPUs (AMD EPYC).", "rev-vdW-DF2 force constants of an adsorbate by finite differences in our DFT code (105 atoms): 422 s on 16 vCPUs (Intel Xeon)."]}